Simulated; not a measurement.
{"material": "amorphous Sn₀.₆La₀.₄O₁.₈ on 4H-SiC", "family": "amorphous insulators on GaN and silicon carbide", "design": {"channel": "4H-SiC", "host": "Sn", "guest": "La", "share": 0.4, "nitrogen": 0}, "what": "one cell of amorphous Sn₀.₆La₀.₄O₁.₈", "formula": "La14Sn21O63", "method": "Quenched from the melt with the learned potential PET-MAD, which also gave the vibrations, and relaxed with its cell in r²SCAN (our DFT code). The gap with vibrations is from one snapshot, so its difference from the gap at rest is noisy. A gap is at Γ. It passes over one filled level for every 20 anions, and up to as many empty ones that are spread over fewer than ten atoms. The optical permittivity is from r²SCAN in VASP.", "check_against_measurements": {"summary": "Barriers for holes were compared with 18 photoemission values from three groups, mostly of simple oxides on GaN. A change of insulator within one group's values was 0.63 eV off, against 1.03 eV for predicting no change, but among the metal oxides alone it was hardly better than predicting no change. Barriers for electrons failed the same check (1.6 eV off, no better than no change), and oxynitrides, the interface's own dipole and the other properties are unchecked.", "properties": {"barrier for holes": {"bar": "missed, with an error in a change of 0.63 eV, where 0.5 was allowed and predicting no change gives 1.03", "least_change_taken_as_resolved": "0.65 eV"}}, "failed": {"barrier for electrons": "an error in a change of 1.63 eV, against a bar of 0.50 and 1.60 for predicting no change"}}, "known_limit": "Against 12 measured cases on GaN and SiC, ten of this method's conduction edges were within about 0.8 eV, as often high as low. MgO's was about 3 eV too low, and that of an oxide of Al and Ti 1.5 eV too high. So a change in the barrier for electrons between insulators was no better than predicting none.", "caveats": ["By our own rule, a cell is partly crystallised if its cations' strongest Bragg peak is over half a perfect crystal's. Glassy ones have 0.15 to 0.4 of it, and some lie between.", "The hybrid's gaps of these glasses can miss those of real films by about 2 eV either way. Silica's is 9.9 eV against a measured 8.9 (Afanas'ev and Stesmans, 2000), and MgO's barriers on GaN are 2.3 eV for holes and 0.1 for electrons, against a measured 1.2 and 2.8 (Supardan and colleagues, 2019)."], "quench_ps": 14.4, "partly_crystallised": false, "density_g_cm3": 6.254, "optical_permittivity_zz": 3.955, "gap_ev": {"r2scan": 2.722, "hse06": 3.699, "dielectric_dependent_pbe0": 4.46, "dielectric_dependent_pbe0_with_vibrations": 4.338}, "cations": {"La": {"anions_around": 7.429, "median_bond_angstrom": 2.504}, "Sn": {"anions_around": 5.667, "median_bond_angstrom": 2.05}}, "largest_force_left_ev_angstrom": 0.047, "structure_from_learned_potential": {"lattice_angstrom": [[11.328, 0.0, 0.0], [0.0, 11.328, 0.0], [0.0, 0.0, 11.328]], "sites_fractional": [["O", 0.7896, 0.6786, 0.597], ["O", 0.1681, 0.1372, 0.1897], ["O", 0.3855, 0.48, 0.0829], ["O", 0.4859, 0.0098, 0.7586], ["La", 0.7726, 0.6485, 0.3749], ["Sn", 0.2192, 0.526, 0.1241], ["O", 0.7567, 0.6864, 0.1758], ["La", 0.8929, 0.9136, 0.6402], ["Sn", 0.6342, 0.9005, 0.8514], ["O", 0.2661, 0.0795, 0.8803], ["O", 0.4727, 0.2983, 0.2335], ["La", 0.4298, 0.6603, 0.6093], ["O", 0.9455, 0.8807, 0.45], ["O", 0.8482, 0.5341, 0.7701], ["O", 0.2229, 0.669, 0.0184], ["La", 0.0952, 0.2017, 0.6857], ["O", 0.3359, 0.1666, 0.3862], ["O", 0.0227, 0.8331, 0.9168], ["La", 0.8012, 0.2637, 0.5468], ["Sn", 0.944, 0.5795, 0.6262], ["O", 0.3102, 0.8212, 0.694], ["O", 0.3425, 0.9203, 0.2536], ["Sn", 0.5629, 0.3733, 0.7364], ["O", 0.0988, 0.447, 0.0209], ["Sn", 0.4743, 0.7684, 0.3057], ["Sn", 0.9619, 0.4733, 0.9], ["Sn", 0.7119, 0.6492, 0.7662], ["O", 0.9736, 0.6025, 0.4447], ["La", 0.8716, 0.8164, 0.053], ["O", 0.2461, 0.9012, 0.0157], ["O", 0.9357, 0.2585, 0.3693], ["O", 0.6309, 0.8201, 0.3704], ["O", 0.5068, 0.0063, 0.4701], ["La", 0.0088, 0.0278, 0.305], ["Sn", 0.3011, 0.2425, 0.2327], ["Sn", 0.5027, 0.3356, 0.0565], ["Sn", 0.7695, 0.5393, 0.0754], ["O", 0.5435, 0.2327, 0.5884], ["Sn", 0.5862, 0.0637, 0.6226], ["O", 0.841, 0.2043, 0.1178], ["O", 0.7068, 0.4085, 0.3919], ["Sn", 0.2388, 0.4611, 0.7053], ["Sn", 0.3714, 0.2724, 0.5307], ["La", 0.1486, 0.2528, 0.9893], ["Sn", 0.2218, 0.793, 0.1552], ["O", 0.5097, 0.8625, 0.9653], ["O", 0.3347, 0.591, 0.7923], ["O", 0.1869, 0.6434, 0.2586], ["O", 0.2183, 0.3211, 0.8059], ["O", 0.0609, 0.8607, 0.1923], ["O", 0.9168, 0.6176, 0.9983], ["O", 0.8155, 0.399, 0.9766], ["O", 0.6315, 0.4355, 0.1529], ["O", 0.1639, 0.964, 0.4393], ["O", 0.3533, 0.228, 0.0592], ["Sn", 0.3334, 0.9874, 0.4245], ["La", 0.4162, 0.0149, 0.0579], ["O", 0.7108, 0.2849, 0.7372], ["O", 0.9546, 0.4042, 0.5782], ["Sn", 0.806, 0.3133, 0.2566], ["O", 0.6929, 0.1767, 0.3001], ["O", 0.5968, 0.185, 0.0218], ["O", 0.6634, 0.6145, 0.943], ["O", 0.4016, 0.3891, 0.666], ["O", 0.8692, 0.4726, 0.2226], ["O", 0.7109, 0.0181, 0.7419], ["O", 0.9158, 0.1308, 0.6502], ["O", 0.4038, 0.7267, 0.1539], ["O", 0.2258, 0.5839, 0.574], ["O", 0.2022, 0.3871, 0.2384], ["O", 0.5651, 0.0016, 0.2064], ["O", 0.0768, 0.5329, 0.7664], ["O", 0.5457, 0.6091, 0.3595], ["O", 0.4125, 0.4128, 0.4329], ["O", 0.5668, 0.7583, 0.7489], ["O", 0.3123, 0.1017, 0.596], ["La", 0.1207, 0.7578, 0.4582], ["Sn", 0.6639, 0.9944, 0.3578], ["O", 0.1214, 0.9767, 0.7369], ["O", 0.5169, 0.4088, 0.8995], ["O", 0.0265, 0.739, 0.6482], ["O", 0.7311, 0.0423, 0.5138], ["La", 0.8177, 0.1991, 0.8938], ["O", 0.9861, 0.3052, 0.8422], ["Sn", 0.7055, 0.0878, 0.1301], ["La", 0.0707, 0.4243, 0.4032], ["Sn", 0.3098, 0.9897, 0.7317], ["La", 0.4589, 0.6424, 0.9581], ["O", 0.3681, 0.7968, 0.4478], ["O", 0.7857, 0.8037, 0.8304], ["O", 0.2001, 0.3301, 0.5525], ["O", 0.7406, 0.9864, 0.9858], ["La", 0.1612, 0.7217, 0.8098], ["O", 0.0054, 0.1001, 0.9593], ["O", 0.8051, 0.9729, 0.2381], ["Sn", 0.1157, 0.9775, 0.92], ["Sn", 0.5449, 0.4354, 0.3231], ["O", 0.5998, 0.5337, 0.6797]]}, "structure_after_r2scan": {"lattice_angstrom": [[11.55, 0.066, -0.224], [0.066, 11.158, -0.38], [-0.224, -0.38, 11.237]], "sites_fractional": [["O", 0.7985, 0.6528, 0.5972], ["O", 0.1223, 0.2013, 0.2914], ["O", 0.3594, 0.4643, 0.0646], ["O", 0.4941, 0.0064, 0.7519], ["La", 0.807, 0.6937, 0.3815], ["Sn", 0.2192, 0.5446, 0.1389], ["O", 0.7562, 0.6842, 0.1734], ["La", 0.9008, 0.9079, 0.6629], ["Sn", 0.6234, 0.8736, 0.8302], ["O", 0.2884, 0.0809, 0.8848], ["O", 0.4457, 0.3348, 0.2483], ["La", 0.4314, 0.6607, 0.5804], ["O", 0.9368, 0.8605, 0.4499], ["O", 0.8737, 0.5248, 0.7685], ["O", 0.2089, 0.6748, 0.0257], ["La", 0.0886, 0.2107, 0.6475], ["O", 0.3602, 0.1768, 0.383], ["O", 0.9925, 0.8855, 0.8805], ["La", 0.7879, 0.2898, 0.5703], ["Sn", 0.9604, 0.5725, 0.6251], ["O", 0.3073, 0.8302, 0.6748], ["O", 0.2997, 0.9617, 0.2349], ["Sn", 0.5616, 0.3414, 0.756], ["O", 0.0988, 0.4494, 0.0396], ["Sn", 0.5051, 0.7877, 0.2936], ["Sn", 0.9785, 0.4764, 0.9046], ["Sn", 0.7206, 0.6136, 0.7626], ["O", 0.9913, 0.5947, 0.4473], ["La", 0.8722, 0.8178, 0.0388], ["O", 0.2284, 0.8939, 0.9917], ["O", 0.8921, 0.2355, 0.373], ["O", 0.6529, 0.8349, 0.3905], ["O", 0.5113, 0.0166, 0.469], ["La", 0.997, 0.0298, 0.316], ["Sn", 0.2771, 0.2605, 0.256], ["Sn", 0.4864, 0.3205, 0.0764], ["Sn", 0.775, 0.5284, 0.0771], ["O", 0.538, 0.2368, 0.5928], ["Sn", 0.5999, 0.0703, 0.6301], ["O", 0.8062, 0.1977, 0.1061], ["O", 0.6998, 0.3946, 0.4012], ["Sn", 0.2474, 0.4694, 0.6956], ["Sn", 0.3806, 0.2917, 0.5315], ["La", 0.1966, 0.2841, 0.9537], ["Sn", 0.2096, 0.8173, 0.1538], ["O", 0.5049, 0.8407, 0.9443], ["O", 0.3333, 0.5989, 0.8053], ["O", 0.1842, 0.6815, 0.2638], ["O", 0.2331, 0.31, 0.7661], ["O", 0.0459, 0.8833, 0.1655], ["O", 0.9187, 0.6165, 0.0084], ["O", 0.836, 0.3925, 0.9687], ["O", 0.6319, 0.4172, 0.1584], ["O", 0.1643, 0.9662, 0.4383], ["O", 0.3301, 0.2066, 0.0956], ["Sn", 0.333, 0.9989, 0.4195], ["La", 0.4087, 0.9954, 0.0543], ["O", 0.6817, 0.206, 0.7588], ["O", 0.9675, 0.3914, 0.5706], ["Sn", 0.7731, 0.3029, 0.2553], ["O", 0.6514, 0.1697, 0.2755], ["O", 0.5516, 0.1542, 0.039], ["O", 0.6636, 0.5757, 0.9355], ["O", 0.4139, 0.4079, 0.6801], ["O", 0.8631, 0.4524, 0.2265], ["O", 0.7007, 0.9403, 0.6932], ["O", 0.9133, 0.1272, 0.6812], ["O", 0.405, 0.7425, 0.1515], ["O", 0.2397, 0.6038, 0.5816], ["O", 0.2117, 0.4274, 0.2658], ["O", 0.5554, 0.9523, 0.2121], ["O", 0.0944, 0.5358, 0.7691], ["O", 0.5553, 0.6278, 0.358], ["O", 0.4387, 0.4471, 0.4652], ["O", 0.5687, 0.7087, 0.7358], ["O", 0.3147, 0.1102, 0.5882], ["La", 0.1333, 0.7575, 0.4703], ["Sn", 0.6592, 0.0112, 0.3616], ["O", 0.1325, 0.0027, 0.7285], ["O", 0.5003, 0.3747, 0.9136], ["O", 0.033, 0.7378, 0.658], ["O", 0.7316, 0.0855, 0.512], ["La", 0.8577, 0.193, 0.8978], ["O", 0.0109, 0.3091, 0.8314], ["Sn", 0.6875, 0.0688, 0.1169], ["La", 0.033, 0.3958, 0.3645], ["Sn", 0.3178, 0.0031, 0.7227], ["La", 0.4646, 0.6266, 0.9633], ["O", 0.3835, 0.8156, 0.4213], ["O", 0.7743, 0.7735, 0.8412], ["O", 0.2138, 0.3502, 0.5356], ["O", 0.7266, 0.9778, 0.9645], ["La", 0.1795, 0.7362, 0.812], ["O", 0.0493, 0.1405, 0.9936], ["O", 0.7941, 0.976, 0.2331], ["Sn", 0.1179, 0.0036, 0.91], ["Sn", 0.5488, 0.4521, 0.3368], ["O", 0.661, 0.4548, 0.683]]}, "run_times": ["r²SCAN and HSE06 on the channel's crystal in our DFT code (8 atoms): 8 s on 16 vCPUs (Intel Xeon).", "melt, quench and vibrations of the glass with PET-MAD, 6 runs (98 atoms): 1,470 to 5,160 s each on 4 vCPUs (AMD EPYC).", "r²SCAN relaxation of the glass in our DFT code, 6 runs (98 atoms): 181 to 805 s each on 16 vCPUs (AMD EPYC, Intel Xeon).", "levels of the glass in our DFT code, once with HSE06 and twice with dielectric-dependent PBE0, 6 runs (98 atoms): 335 to 535 s each on 16 vCPUs (AMD EPYC, Intel Xeon).", "melt and quench of the insulator on the channel with PET-MAD, 10 runs (278 atoms): 742 to 1,832 s each on 16 vCPUs (AMD EPYC, Intel Xeon).", "r²SCAN relaxation of the stack in our DFT code, 10 runs (374 atoms): 256 to 537 s each on 16 vCPUs (Intel Xeon)."]}